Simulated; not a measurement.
{"material": "amorphous Al₀.₅Mg₀.₅O₀.₉₁N₀.₂₃ on 4H-SiC", "family": "amorphous insulators on GaN and silicon carbide", "design": {"channel": "4H-SiC", "host": "Al", "guest": "Mg", "share": 0.5, "nitrogen": 0.2}, "what": "one cell of amorphous Al₀.₅Mg₀.₅O₀.₉₁N₀.₂₃", "formula": "Al30Mg30N14O54", "method": "Quenched from the melt with the learned potential PET-MAD, which also gave the vibrations, and relaxed with its cell in r²SCAN (our DFT code). The gap with vibrations is from one snapshot, so its difference from the gap at rest is noisy. A gap is at Γ. It passes over one filled level for every 20 anions, and up to as many empty ones that are spread over fewer than ten atoms. The optical permittivity is from r²SCAN in VASP.", "check_against_measurements": {"summary": "Barriers for holes were compared with 18 photoemission values from three groups, mostly of simple oxides on GaN. A change of insulator within one group's values was 0.63 eV off, against 1.03 eV for predicting no change, but among the metal oxides alone it was hardly better than predicting no change. Barriers for electrons failed the same check (1.6 eV off, no better than no change), and oxynitrides, the interface's own dipole and the other properties are unchecked.", "properties": {"barrier for holes": {"bar": "missed, with an error in a change of 0.63 eV, where 0.5 was allowed and predicting no change gives 1.03", "least_change_taken_as_resolved": "0.65 eV"}}, "failed": {"barrier for electrons": "an error in a change of 1.63 eV, against a bar of 0.50 and 1.60 for predicting no change"}}, "known_limit": "Against 12 measured cases on GaN and SiC, ten of this method's conduction edges were within about 0.8 eV, as often high as low. MgO's was about 3 eV too low, and that of an oxide of Al and Ti 1.5 eV too high. So a change in the barrier for electrons between insulators was no better than predicting none.", "caveats": ["By our own rule, a cell is partly crystallised if its cations' strongest Bragg peak is over half a perfect crystal's. Glassy ones have 0.15 to 0.4 of it, and some lie between.", "The hybrid's gaps of these glasses can miss those of real films by about 2 eV either way. Silica's is 9.9 eV against a measured 8.9 (Afanas'ev and Stesmans, 2000), and MgO's barriers on GaN are 2.3 eV for holes and 0.1 for electrons, against a measured 1.2 and 2.8 (Supardan and colleagues, 2019)."], "quench_ps": 13.8, "partly_crystallised": false, "density_g_cm3": 2.829, "optical_permittivity_zz": 3.02, "gap_ev": {"r2scan": 2.977, "hse06": 3.817, "dielectric_dependent_pbe0": 5.215, "dielectric_dependent_pbe0_with_vibrations": 5.097}, "cations": {"Al": {"anions_around": 4.167, "median_bond_angstrom": 1.818}, "Mg": {"anions_around": 4.333, "median_bond_angstrom": 2.058}}, "largest_force_left_ev_angstrom": 0.033, "structure_from_learned_potential": {"lattice_angstrom": [[11.513, 0.0, 0.0], [0.0, 11.513, 0.0], [0.0, 0.0, 11.513]], "sites_fractional": [["O", 0.005, 0.6867, 0.9085], ["Mg", 0.1764, 0.6955, 0.2631], ["O", 0.766, 0.3918, 0.5752], ["Al", 0.6473, 0.2923, 0.5858], ["O", 0.1612, 0.1475, 0.8099], ["O", 0.803, 0.6651, 0.0319], ["O", 0.546, 0.6266, 0.4742], ["O", 0.6012, 0.6719, 0.9016], ["Al", 0.3751, 0.8781, 0.6585], ["Al", 0.6079, 0.9634, 0.7064], ["O", 0.0639, 0.2991, 0.1561], ["O", 0.3317, 0.6643, 0.3621], ["O", 0.4654, 0.026, 0.1268], ["O", 0.9355, 0.7262, 0.4279], ["Mg", 0.2299, 0.9584, 0.1069], ["O", 0.723, 0.8694, 0.4488], ["Al", 0.491, 0.4135, 0.0517], ["N", 0.7381, 0.1082, 0.0843], ["Al", 0.3557, 0.1072, 0.6441], ["Al", 0.3456, 0.6529, 0.5186], ["Al", 0.4085, 0.181, 0.1089], ["Mg", 0.1997, 0.3087, 0.0497], ["Mg", 0.49, 0.5783, 0.7941], ["Mg", 0.7268, 0.4622, 0.1875], ["Al", 0.5405, 0.7984, 0.8322], ["Al", 0.5748, 0.6981, 0.0622], ["O", 0.7675, 0.3776, 0.0313], ["Al", 0.7821, 0.1465, 0.7115], ["Mg", 0.0398, 0.8567, 0.9174], ["Al", 0.8562, 0.0638, 0.9936], ["O", 0.9724, 0.1675, 0.9923], ["O", 0.1723, 0.8408, 0.4034], ["O", 0.5936, 0.5331, 0.0884], ["N", 0.1788, 0.383, 0.8887], ["Al", 0.8754, 0.8753, 0.4242], ["O", 0.9873, 0.9307, 0.5171], ["O", 0.2558, 0.1432, 0.0899], ["O", 0.6605, 0.8447, 0.0648], ["O", 0.5593, 0.7341, 0.2203], ["Al", 0.9201, 0.648, 0.5578], ["Mg", 0.1473, 0.4993, 0.4947], ["O", 0.525, 0.3661, 0.5315], ["N", 0.382, 0.5386, 0.6309], ["O", 0.581, 0.9475, 0.86], ["Al", 0.6805, 0.2544, 0.0795], ["Al", 0.5248, 0.514, 0.5714], ["Mg", 0.9932, 0.1425, 0.8223], ["Al", 0.2136, 0.2874, 0.7694], ["O", 0.4726, 0.0072, 0.65], ["Mg", 0.1032, 0.7988, 0.5516], ["O", 0.4845, 0.4401, 0.3047], ["O", 0.0324, 0.9655, 0.7777], ["O", 0.0824, 0.5557, 0.3352], ["Mg", 0.0762, 0.3838, 0.2968], ["O", 0.6916, 0.296, 0.2362], ["Mg", 0.9958, 0.3507, 0.618], ["O", 0.4348, 0.7646, 0.019], ["O", 0.2422, 0.6297, 0.9016], ["Mg", 0.2648, 0.6322, 0.7282], ["Al", 0.2017, 0.2472, 0.4797], ["O", 0.9732, 0.5078, 0.553], ["Mg", 0.0797, 0.0449, 0.6199], ["Al", 0.3497, 0.3763, 0.2707], ["Mg", 0.5112, 0.2846, 0.838], ["O", 0.6339, 0.0283, 0.319], ["O", 0.2775, 0.825, 0.2063], ["Mg", 0.7594, 0.1314, 0.2598], ["O", 0.8116, 0.8062, 0.8305], ["Al", 0.942, 0.1743, 0.4806], ["O", 0.4648, 0.4493, 0.8997], ["O", 0.9611, 0.3125, 0.4184], ["N", 0.5296, 0.2554, 0.0221], ["N", 0.1721, 0.3356, 0.6173], ["O", 0.193, 0.6537, 0.5728], ["O", 0.8317, 0.5455, 0.7975], ["Mg", 0.5626, 0.2971, 0.358], ["O", 0.7728, 0.6351, 0.5799], ["N", 0.388, 0.7686, 0.7804], ["O", 0.9887, 0.4988, 0.0373], ["Al", 0.3208, 0.8296, 0.3731], ["Al", 0.189, 0.9949, 0.814], ["Mg", 0.941, 0.3387, 0.042], ["O", 0.8451, 0.0832, 0.4048], ["Al", 0.4878, 0.0557, 0.2837], ["O", 0.6488, 0.1894, 0.4745], ["O", 0.6553, 0.2406, 0.73], ["N", 0.211, 0.8986, 0.9402], ["O", 0.3761, 0.804, 0.5258], ["Mg", 0.6038, 0.0064, 0.02], ["Al", 0.3105, 0.773, 0.9229], ["Al", 0.9543, 0.6331, 0.301], ["O", 0.9738, 0.7322, 0.6716], ["Mg", 0.0967, 0.9841, 0.3727], ["O", 0.4401, 0.2034, 0.2663], ["Al", 0.7543, 0.5137, 0.6693], ["Al", 0.7884, 0.8142, 0.9843], ["Al", 0.9664, 0.8775, 0.1674], ["O", 0.596, 0.8108, 0.6861], ["O", 0.8287, 0.0783, 0.8409], ["N", 0.3413, 0.3965, 0.1117], ["Mg", 0.4371, 0.8496, 0.1692], ["Al", 0.7042, 0.0397, 0.4717], ["Mg", 0.3578, 0.3551, 0.5904], ["N", 0.0109, 0.7219, 0.1784], ["Al", 0.9533, 0.6423, 0.0545], ["N", 0.7333, 0.018, 0.6321], ["N", 0.2494, 0.9815, 0.6665], ["Mg", 0.0771, 0.1377, 0.1252], ["Mg", 0.8687, 0.9293, 0.7236], ["O", 0.4222, 0.9348, 0.3366], ["Al", 0.8975, 0.6854, 0.7978], ["Mg", 0.6474, 0.7459, 0.5417], ["O", 0.371, 0.2384, 0.7396], ["O", 0.0965, 0.1295, 0.4617], ["Mg", 0.0919, 0.5319, 0.9094], ["Mg", 0.7258, 0.5347, 0.9446], ["O", 0.8364, 0.5337, 0.2962], ["O", 0.609, 0.5101, 0.7001], ["Mg", 0.4921, 0.6078, 0.3144], ["Mg", 0.3068, 0.4814, 0.9522], ["Mg", 0.854, 0.4385, 0.4364], ["O", 0.337, 0.1848, 0.5166], ["N", 0.2338, 0.3642, 0.377], ["O", 0.0756, 0.9876, 0.2016], ["Mg", 0.6841, 0.8598, 0.2619], ["O", 0.8574, 0.89, 0.2725], ["N", 0.9085, 0.913, 0.0238], ["N", 0.9296, 0.1859, 0.646]]}, "structure_after_r2scan": {"lattice_angstrom": [[11.813, -0.078, -0.159], [-0.078, 11.283, 0.018], [-0.159, 0.018, 11.447]], "sites_fractional": [["O", 0.0045, 0.6836, 0.9107], ["Mg", 0.1717, 0.7005, 0.2706], ["O", 0.7552, 0.3967, 0.566], ["Al", 0.6424, 0.2916, 0.5821], ["O", 0.1566, 0.145, 0.794], ["O", 0.808, 0.6577, 0.0325], ["O", 0.5614, 0.6245, 0.4731], ["O", 0.6002, 0.6745, 0.9033], ["Al", 0.374, 0.8758, 0.6621], ["Al", 0.604, 0.9694, 0.7055], ["O", 0.0667, 0.2966, 0.1555], ["O", 0.3318, 0.6636, 0.3647], ["O", 0.4668, 0.0277, 0.125], ["O", 0.9329, 0.7278, 0.4282], ["Mg", 0.2284, 0.9565, 0.1077], ["O", 0.7278, 0.8702, 0.4476], ["Al", 0.4936, 0.4113, 0.0499], ["N", 0.7443, 0.1116, 0.0833], ["Al", 0.3482, 0.1047, 0.646], ["Al", 0.338, 0.6528, 0.521], ["Al", 0.4052, 0.1887, 0.1049], ["Mg", 0.1954, 0.3048, 0.0481], ["Mg", 0.4919, 0.5797, 0.7912], ["Mg", 0.73, 0.4697, 0.1823], ["Al", 0.5401, 0.8017, 0.8321], ["Al", 0.5717, 0.6995, 0.0636], ["O", 0.7695, 0.3815, 0.0295], ["Al", 0.7831, 0.1509, 0.7094], ["Mg", 0.0393, 0.8554, 0.9211], ["Al", 0.8566, 0.0646, 0.9928], ["O", 0.9745, 0.167, 0.9907], ["O", 0.1763, 0.8402, 0.407], ["O", 0.5929, 0.5329, 0.0873], ["N", 0.1752, 0.3813, 0.8845], ["Al", 0.8761, 0.8804, 0.4232], ["O", 0.9914, 0.9327, 0.5148], ["O", 0.2544, 0.1381, 0.089], ["O", 0.6657, 0.8412, 0.0645], ["O", 0.5579, 0.7361, 0.2212], ["Al", 0.9216, 0.65, 0.5594], ["Mg", 0.1428, 0.4988, 0.4962], ["O", 0.52, 0.3635, 0.5324], ["N", 0.3872, 0.5401, 0.6293], ["O", 0.5826, 0.9525, 0.8608], ["Al", 0.6825, 0.2571, 0.0769], ["Al", 0.5264, 0.5152, 0.5706], ["Mg", 0.9937, 0.142, 0.8221], ["Al", 0.2144, 0.2883, 0.7646], ["O", 0.4663, 0.0105, 0.6562], ["Mg", 0.1106, 0.8042, 0.5609], ["O", 0.4786, 0.4422, 0.3035], ["O", 0.0298, 0.9639, 0.7793], ["O", 0.0804, 0.5582, 0.3401], ["Mg", 0.0763, 0.3863, 0.2939], ["O", 0.6897, 0.3015, 0.2338], ["Mg", 0.0031, 0.3555, 0.6303], ["O", 0.4338, 0.7625, 0.0229], ["O", 0.2442, 0.6261, 0.9045], ["Mg", 0.2687, 0.6247, 0.7312], ["Al", 0.1987, 0.2495, 0.477], ["O", 0.9696, 0.506, 0.5533], ["Mg", 0.0778, 0.0505, 0.6235], ["Al", 0.3508, 0.3671, 0.2705], ["Mg", 0.5121, 0.2824, 0.8358], ["O", 0.6345, 0.0269, 0.313], ["O", 0.2776, 0.8251, 0.2087], ["Mg", 0.7591, 0.134, 0.26], ["O", 0.8118, 0.7992, 0.8298], ["Al", 0.9416, 0.1772, 0.4795], ["O", 0.4624, 0.4488, 0.8969], ["O", 0.9585, 0.3118, 0.4063], ["N", 0.534, 0.253, 0.0195], ["N", 0.1729, 0.3419, 0.6132], ["O", 0.1938, 0.652, 0.5771], ["O", 0.833, 0.538, 0.7985], ["Mg", 0.5648, 0.3031, 0.3529], ["O", 0.7798, 0.6449, 0.5921], ["N", 0.3894, 0.7666, 0.7843], ["O", 0.9988, 0.4953, 0.0426], ["Al", 0.3216, 0.8326, 0.3753], ["Al", 0.1855, 0.9893, 0.8119], ["Mg", 0.9391, 0.337, 0.0457], ["O", 0.8419, 0.0826, 0.4083], ["Al", 0.4906, 0.0571, 0.2811], ["O", 0.6455, 0.1888, 0.4692], ["O", 0.6573, 0.2422, 0.7285], ["N", 0.2102, 0.8947, 0.9399], ["O", 0.3763, 0.8044, 0.528], ["Mg", 0.605, 0.0102, 0.0229], ["Al", 0.3124, 0.7718, 0.9248], ["Al", 0.9551, 0.6351, 0.303], ["O", 0.9818, 0.7297, 0.6756], ["Mg", 0.0984, 0.9835, 0.3764], ["O", 0.439, 0.2055, 0.2663], ["Al", 0.752, 0.5143, 0.6684], ["Al", 0.7887, 0.8091, 0.9841], ["Al", 0.9635, 0.8778, 0.1683], ["O", 0.5906, 0.8133, 0.6855], ["O", 0.831, 0.0793, 0.8385], ["N", 0.3482, 0.3759, 0.1054], ["Mg", 0.434, 0.8491, 0.1726], ["Al", 0.704, 0.0388, 0.4699], ["Mg", 0.3576, 0.3559, 0.5859], ["N", 0.0111, 0.7229, 0.18], ["Al", 0.9551, 0.6384, 0.0559], ["N", 0.7292, 0.0191, 0.6321], ["N", 0.2453, 0.9723, 0.666], ["Mg", 0.0773, 0.1339, 0.1255], ["Mg", 0.8626, 0.931, 0.7302], ["O", 0.4228, 0.938, 0.3388], ["Al", 0.8997, 0.6814, 0.7958], ["Mg", 0.6535, 0.7491, 0.5453], ["O", 0.3665, 0.2381, 0.7414], ["O", 0.0921, 0.1331, 0.4638], ["Mg", 0.0957, 0.5332, 0.9139], ["Mg", 0.7237, 0.5356, 0.9388], ["O", 0.8396, 0.5343, 0.2942], ["O", 0.6111, 0.5116, 0.7024], ["Mg", 0.4898, 0.6116, 0.3197], ["Mg", 0.3094, 0.4729, 0.9478], ["Mg", 0.8532, 0.4339, 0.434], ["O", 0.3272, 0.1826, 0.5181], ["N", 0.2338, 0.3641, 0.3714], ["O", 0.0759, 0.9845, 0.2043], ["Mg", 0.6866, 0.8587, 0.2591], ["O", 0.8571, 0.892, 0.2702], ["N", 0.9082, 0.912, 0.0219], ["N", 0.9278, 0.1908, 0.6456]]}, "run_times": ["r²SCAN and HSE06 on the channel's crystal in our DFT code (8 atoms): 8 s on 16 vCPUs (Intel Xeon).", "melt, quench and vibrations of the glass with PET-MAD, 6 runs (128 atoms): 2,380 to 2,779 s each on 4 vCPUs (AMD EPYC).", "r²SCAN relaxation of the glass in our DFT code, 6 runs (128 atoms): 133 to 356 s each on 16 vCPUs (AMD EPYC).", "levels of the glass in our DFT code, once with HSE06 and twice with dielectric-dependent PBE0, 6 runs (128 atoms): 205 to 365 s each on 16 vCPUs (AMD EPYC, Intel Xeon).", "melt and quench of the insulator on the channel with PET-MAD, 10 runs (303 atoms): 618 to 1,662 s each on 16 vCPUs (AMD EPYC, Intel Xeon).", "r²SCAN relaxation of the stack in our DFT code, 10 runs (399 atoms): 177 to 611 s each on 16 vCPUs (Intel Xeon)."]}